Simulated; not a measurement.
{"formula": "MgFeCrO4", "space_group": "P4_122", "property": "band gap", "method": {"name": "HSE06, without phonons or spin–orbit coupling", "program": "dft", "known_error": "In our tests on 44 magnetic insulators of 3d metals, HSE06 missed the measured gap, mostly an edge of absorption, by 0.7 eV on average, and was usually too wide."}, "notes": ["The least direct gap is taken within one spin.", "Excitations within a partly filled d shell can absorb light far below this gap.", "The remaining notes are on the crystal's structure and ground state.", "r²SCAN+U can choose the wrong magnetic order, or give one to a crystal that really has none."], "values": {"band_gap_eV": 3.17, "gap_type": "indirect", "valence_top_at": "M", "conduction_bottom_at": "Γ", "least_direct_gap_eV": 3.25, "least_direct_gap_at": "M", "sizes_of_the_largest_moments_within_atomic_spheres_μB": {"Fe": 3.85, "Cr": 2.39, "O": 0.15}}, "structure": {"cell": {"a": 5.893, "c": 8.322}, "sites": [["Mg", "4a", 0, 0.2479, 0], ["Fe", "4c", 0.2516, 0.2516, 0.375], ["Cr", "4b", 0.5, 0.2476, 0], ["O", "8d", 0.016, 0.2595, 0.7516], ["O", "8d", 0.2587, 0.4862, 0.9881]], "relaxed_in": "r²SCAN+U (U = 2.5 eV on Fe and 1 eV on Cr)", "starting_structure": "a calculated one from the Open Quantum Materials Database"}, "ground_state": {"method": "r²SCAN+U", "program": "dft", "energy_above_hull_meV_per_atom": 0, "band_gap_eV": 2.01, "magnetic_order": "ferrimagnetic"}, "notes_on_the_results": {"notes": ["Both edges belong to the minority spin."]}, "run_times": {"this_property": ["HSE06 single point with band energies (28 atoms, 32 k-points, bands at 1 k-point, spin-polarised): 54 s on 16 vCPUs (AMD EPYC)."]}}